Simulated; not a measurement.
{"formula": "ZnGaON", "space_group": "P3m1", "property": "band gap under pressure", "method": {"name": "r²SCAN, from cells of slightly less and more volume with the shape and atoms relaxed, at 0 K", "program": "dft", "known_error": "In our tests of r²SCAN on nine mostly stiff crystals without moments, the gap's dE/d ln V was on average 1.0 eV from the measured one and its dE/dP 7 meV per GPa, though a soft crystal's error per GPa can be many times that."}, "notes": ["The remaining notes are on the crystal's structure and ground state.", "The gap of an oxide of Zn, Cd, In or tetravalent Sn in r²SCAN is often half the real one."], "values": {"gap_slope_with_pressure_meV_per_GPa": null, "gap_slope_with_log_volume_eV": null, "least_direct_gap_slope_with_log_volume_eV": null, "hydrostatic_bulk_modulus_GPa": 157}, "structure": {"cell": {"a": 6.453, "c": 10.383}, "sites": [["Zn", "1a", 0, 0, 0], ["Zn", "1b", "1/3", "2/3", 0.2636], ["Zn", "3d", 0.495, 0.505, 0.5203], ["Zn", "3d", 0.8291, 0.1709, 0.7664], ["Ga", "1a", 0, 0, 0.5094], ["Ga", "1b", "1/3", "2/3", 0.7604], ["Ga", "3d", 0.5055, 0.4945, 0.0015], ["Ga", "3d", 0.8358, 0.1642, 0.2509], ["O", "1a", 0, 0, 0.8085], ["O", "1b", "1/3", "2/3", 0.0708], ["O", "3d", 0.5079, 0.4921, 0.3136], ["O", "3d", 0.8398, 0.1602, 0.5585], ["N", "1a", 0, 0, 0.3205], ["N", "1b", "1/3", "2/3", 0.5727], ["N", "3d", 0.4947, 0.5053, 0.8215], ["N", "3d", 0.83, 0.17, 0.0708]], "relaxed_in": "r²SCAN", "starting_structure": "a calculated one from the Open Quantum Materials Database"}, "ground_state": {"method": "r²SCAN", "program": "dft", "energy_above_hull_meV_per_atom": 93, "band_gap_eV": 0.06, "magnetic_order": "none"}, "notes_on_the_results": {"notes": ["With 1% less and more volume (steps of 0.01 in ln V), and the shape and atoms relaxed, the pressure changes by +1.60 and −1.53 GPa, which is a bulk modulus of 157 GPa. Each 1% of volume changes a by 0.29% and c by 0.42%.", "The r²SCAN gap falls under 0.05 eV, which counts as none, when stretched, so no slope is given. From the squeezed cell to the stretched one, the conduction bands begin 0.072, 0.060 and 0.049 eV above the top of the valence bands.", "The remaining notes are on the crystal's structure and ground state.", "The crystal lies 93 meV per atom above another structure of this formula, one from our own calculations in space group P3m1 too but with its atoms arranged differently."]}, "run_times": {"this_property": ["r²SCAN relaxation in a fixed cell, 5 runs (32 atoms, 288 k-points): from 49 s (2 steps) to 2.8 min (5 steps) on 16 vCPUs (Intel Xeon), summing to 8.0 min.", "r²SCAN single point with band energies, 3 runs (32 atoms, 144 k-points, bands at 103 k-points): 27 to 59 s each on 16 vCPUs, summing to 2.3 min.", "Together these used 2.7 vCPU-hours."]}}